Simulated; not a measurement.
{"formula": "SrAg2Ga6", "space_group": "Immm", "property": "plasma frequency and Fermi velocity", "method": {"name": "r²SCAN", "program": "The DFT code and BoltzTraP2 26.3.1", "known_error": "In our tests on 28 metals, its plasma frequencies missed the measured ones by 13% in the median and were mostly too high, most of all in the magnets Fe and FeSn, at 1.7 and 2.6 times the measured."}, "notes": ["BoltzTraP2 interpolated the bands from 485 irreducible k-points. The sums over the Fermi surface are at 300 K, without spin–orbit coupling. The plasma frequency is Drude's, unscreened. All electrons are taken to have one mean free path λ, which isn't calculated. Correlations that make electrons heavier are left out."], "structure": {"cell": {"a": 4.3, "b": 7.348, "c": 11.755}, "sites": [["Sr", "2a", 0, 0, 0], ["Ag", "4j", 0.5, 0, 0.3842], ["Ga", "4h", 0, 0.1698, 0.5], ["Ga", "8l", 0, 0.3083, 0.3034]], "relaxed_in": "r²SCAN", "starting_structure": "a calculated one from the Alexandria database"}, "values": {"plasma_frequency_eV": 4.62, "rms_fermi_velocity_1e5_m_per_s": 7.36, "resistivity_times_mean_free_path_1e-16_ohm_m2": 18.3, "lowest_plasma_frequency_eV": 4.28, "highest_plasma_frequency_eV": 5.01, "resistivity_times_mean_free_path_along_best_axis_1e-16_ohm_m2": 14.5, "resistivity_times_mean_free_path_along_worst_axis_1e-16_ohm_m2": 21.8}, "ground_state": {"method": "r²SCAN", "program": "dft", "energy_above_hull_meV_per_atom": 100, "magnetic_order": "none"}, "notes_on_the_results": {"notes": ["The plasma frequency is 5.01 eV along a, 4.54 along c and 4.28 along b, with a root mean square of 4.62. On their own k-mesh, these sums have 0.31 states per eV and atom at the Fermi level.", "The resistivity times λ is 14.5 × 10⁻¹⁶ Ω m² along a, 20.2 along b and 21.8 along c, with a harmonic mean of 18.3."]}, "run_times": {"this_property": ["r²SCAN single point with band energies (9 atoms, 288 k-points, bands at 77 k-points): 26 s on 4 vCPUs (Intel Xeon).", "r²SCAN single point with band energies, 4 runs (9 atoms, 288 k-points): from 12 s (bands at 320 k-points) to 30 s (bands at 485 k-points) on 16 vCPUs, summing to 73 s.", "BoltzTraP2, band interpolation and Boltzmann transport, 3 runs (9 atoms, 5 bands): from 8 s (77 irreducible k-points) to 10 s (485 irreducible k-points) on 4 vCPUs (AMD EPYC), summing to 27 s.", "Together these used 23 vCPU-minutes."]}}